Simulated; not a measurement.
{"formula": "GaAl3N4", "space_group": "Pmn2_1", "property": "point defect", "of": {"defect": "Mg on Ga's site"}, "method": {"name": "HSE06 supercell at one k-point, with the atoms held where r²SCAN left them after a search in PBEsol, and corrected for its size", "program": "VASP 6.6.1, with our DFT code for the band gap and the permittivities, and pydefect 0.10.1 for the correction", "known_error": "Only two deep acceptors' levels were checked, which were 0.06 and 0.13 eV deeper than measured; it binds localised holes less deeply than our study in r²SCAN, by up to 2 eV in the widest gaps."}, "notes": ["Charges from +1 to −1 were calculated, in a supercell of 64 atoms whose images lie 9.7 Å apart. There, at one mean-value k-point, away from Γ, VASP relaxed seven defect structures with PBEsol, and then, with r²SCAN, the best at each charge that the defect held. A relaxation stops, often at its first step in the second functional, once it is predicted to gain under 4 meV more in the first or 8 meV in the second, and that gain is counted. One that runs out of steps may have up to 50 meV left. The size correction (after Kumagai and Oba) uses a static permittivity of 8.1 to 9.4 by axis.", "Only the nearest neighbours are listed, so longer bonds may be left out.", "The remaining notes are on the crystal's structure and ground state.", "The gap in r²SCAN is typically 20 to 30% too narrow, by our tests."], "caution": "Some of these results are doubtful; see the notes after them.", "values": {"host_band_gap_eV": 4.96, "stable_charges": [0, -1], "further_charges_may_be_stable": true, "transition_levels": [{"charges": "0/-1", "above_valence_band_eV": null, "below_conduction_band_eV": null}]}, "structure": {"cell": {"a": 6.248, "b": 5.41, "c": 5.039}, "sites": [["Ga", "2a", 0, 0.1661, 0], ["Al", "2a", 0, 0.8314, 0.4996], ["Al", "4b", 0.2499, 0.3339, 0.4995], ["N", "2a", 0, 0.1651, 0.3899], ["N", "2a", 0, 0.8248, 0.876], ["N", "4b", 0.2444, 0.6631, 0.3758]], "relaxed_in": "r²SCAN", "starting_structure": "a calculated one from the Alexandria database"}, "ground_state": {"method": "r²SCAN", "program": "our DFT code", "energy_above_hull_meV_per_atom": 2, "magnetic_order": "none"}, "notes_on_the_results": {"notes": ["VASP then ran HSE06 on two of the defect's structures and on the perfect cell, with the atoms held. Those are the states that were stable in r²SCAN or might become so, and the hybrid hasn't tested any other charge. The valence-band top is the perfect cell's highest level, moved by r²SCAN's step from its k-point to the true top, and the gap of 5.0 eV is HSE06's by our DFT code.", "As the Fermi level rises through the gap, the defect's charge goes from 0 to −1. (0/−1) isn't settled: at a charge of 0, the study in r²SCAN, with self-interaction taken out, traps its hole, and the hybrid binds it less than that study does, and by under 0.6 eV if at all, on a structure from that study. It isn't known whether the defect can turn positive.", "Counting from the valence-band top, the study from r²SCAN's energies, in the same gap, has (0/−1) at 0.92 eV. That study's energy at a charge of 0 isn't plain r²SCAN's, whose self-interaction tends to spread a carrier. The trapped hole's energy is taken from its orbital, as calculated in the same structure without that carrier.", "At a charge of −1, it has 4 N at 2.02 to 2.05 Å, where Ga had 4 N at 1.95 Å.", "With self-interaction taken out, the study in r²SCAN traps a hole 0.92 eV from the valence-band top, at a charge of 0. Methods can differ by half an eV or more on such a carrier, even on one structure.", "These further numbers aren't settled. A state at a charge of 0 isn't counted, since a carrier is bound less than in r²SCAN with its self-interaction taken out. If it is counted, then by HSE06's own states, at 0 and −1, (0/−1) lies 0.58 eV above the valence-band top.", "No starting structure put a second hole into the first one's distortion, so a state with two may lie lower than any here, which would deepen its level or add one.", "HSE06 often makes so wide a gap too narrow, by a few tenths of an eV or, in the widest, by over 2 eV, so levels may lie further from one edge or both than is given, and one just inside the true gap may be missed."]}, "run_times": {"this_property": ["Our DFT code, r²SCAN single point (16 atoms, 54 k-points): 5 s on 4 vCPUs (AMD EPYC).", "Our DFT code, HSE06 single point (16 atoms, 36 k-points): 19 s on 16 vCPUs (AMD EPYC).", "Our DFT code, r²SCAN single point with band energies (16 atoms, 108 k-points, bands at 4 k-points): 7 s on 4 vCPUs (AMD EPYC).", "Our DFT code, r²SCAN DFPT Γ-point phonons, permittivity and Born charges with their ground state (16 atoms, 54 k-points, further k-points of its own for the field's response): 25 s on 16 vCPUs (AMD EPYC).", "pydefect, finite-size charge corrections, 10 runs: 2 to 3 s each on 4 vCPUs (AMD EPYC), summing to 24 s.", "Its runs, timed or not, include those on the perfect crystal, and the semilocal search for the defect's structures."]}}